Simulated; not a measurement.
{"formula": "C2H3N", "space_group": "Cmc2_1", "property": "relaxed structure and formation energy", "method": {"name": "r²SCAN+rVV10", "program": "dft", "known_error": "On molecular and organic crystals with hydrogen in our tests, none with a Hubbard U, it put 14 formation energies 0.1 eV per atom below their measured enthalpies, and made volumes 5% too small, on average. Its competing phases and elements may have used any of our builds. Put on one zero, their energies agreed within 0.13 meV per atom in nine of ten, but about one magnetic run in fifty ended in another state."}, "notes": ["The hull is built from a list of measured and predicted phases of these elements, in the same method. Most of those were relaxed by a learned potential and then loosely by DFT, which in a few left the potential's cell as it was.", "The formation energy leaves out zero-point energy, which matters with so much hydrogen.", "The cohesive energy is relative to free atoms, and not to free molecules.", "An organic compound can lie far above the hull and still keep, since its bonds change only over high barriers.", "A label such as C1 counts that element's sites, in the structure's order.", "The formation energy is relative to graphite, H₂ molecules and N₂ molecules.", "In a crystal of molecules, the gap in r²SCAN+rVV10 was typically 35 to 45% narrower than by G₀W₀ in our tests."], "caution": "Some of these results are doubtful; see the notes after them.", "values": {"formation_energy_eV_per_atom": -0.014, "energy_above_hull_meV_per_atom": 229, "cohesive_energy_eV_per_atom": 4.55, "band_gap_eV": 6.75, "gap_is_direct": false, "least_direct_gap_eV": 7.02, "density_g_per_cm3": 1.21, "volume_Å3_per_atom": 9.38, "magnetic_order": "none", "dimensions_of_bonding": 0, "is_polar": true, "nearest_neighbours_Å": {"C–H": 1.09, "C–N": 1.16}, "neighbours": {"C1": "3 H at 1.09 Å and 1 C at 1.44 Å", "C2": "1 N at 1.16 Å and 1 C at 1.44 Å (N–C–C 180°)", "H1": "1 C at 1.09 Å", "H2": "1 C at 1.09 Å", "N": "1 C at 1.16 Å"}, "lowest_mixture_of_other_formulas": [{"formula": "NH3", "space_group": "P2_13", "share_of_atoms": 0.667, "formation_energy_eV_per_atom": -0.365, "structure_is_from": "the Materials Project"}, {"formula": "C", "share_of_atoms": 0.333}], "energy_above_that_mixture_meV_per_atom": 229}, "measured": ["Measured at 206 K: a = 6.187 Å, b = 5.282 Å and c = 7.887 Å (Enjalbert and Galy, Acta Crystallographica B, 2002; COD 2103497). The relaxed volume is 12.6% smaller. In the measured cell, the relaxed fractional coordinates put every atom but H within 0.08 Å of its measured place, and every H within 0.23 Å. A measured place of H is often rough, above all where it was found with X-rays, which hardly see H and put it too near the atom that it is bonded to.", "Measured: volume 10.74 Å³/atom (206 K, diffraction)."], "structure": {"cell": {"a": 5.805, "b": 5.113, "c": 7.587}, "sites": [["C", "4a", 0, 0.0627, 0], ["C", "4a", 0, 0.2761, 0.1241], ["H", "4a", 0, 0.1232, 0.5709], ["H", "8b", 0.1531, 0.0746, 0.9168], ["N", "4a", 0, 0.4468, 0.2239]], "relaxed_in": "r²SCAN+rVV10", "before_relaxation": {"source": "a measured one from the Crystallography Open Database", "space_group": "Cmc2_1", "cell": {"a": 6.187, "b": 5.282, "c": 7.887}, "sites": [["C", "4a", 0, 0.0776, 0], ["C", "4a", 0, 0.2762, 0.1243], ["H", "4a", 0, 0.104, 0.5443], ["H", "8b", 0.149, 0.087, 0.9233], ["N", "4a", 0, 0.438, 0.2217]]}}, "notes_on_the_results": {"notes": ["DFT reaches this structure both by itself and after a learned potential has taken the relaxation's first steps. No distortion of lower symmetry was looked for, except any that an order of spins or orbitals brings, so the crystal may be unstable against one.", "Its volume ends 13% smaller and its cell's a ends 6% shorter than in the measured structure from which it began. The calculation leaves out thermal and zero-point expansion.", "The strongest bonds, judged by their lengths, form separate C₂H₃N groups, and the shortest contact between those is H–N at 2.49 Å. Between atoms other than H it is C–N at 3.27 Å.", "Another structure of this formula, in space group P2_12_12_1, made of separate C₄H₆N₂ molecules, lies 87 meV per atom below the crystal. That structure has a formation energy of −0.101 eV per atom and 9.5 Å³ per atom, and is listed with 48 atoms in its primitive cell. On its own mesh of k-points, that structure's gap is 4.6 eV in r²SCAN+rVV10.", "No moments survive from a start with parallel spins.", "The band gap is indirect, from the zone-boundary point k = (1, 0, 0) to Γ. The least direct gap lies at Γ. Here k is in the reciprocal axes of the conventional cell."]}, "run_times": {"relaxation_and_ground_state": ["r²SCAN+rVV10 single point, 2 runs (12 atoms, 72 k-points, spin-polarised): 7 to 9 s each on 4 vCPUs (AMD EPYC).", "r²SCAN+rVV10 relaxation, 3 runs (12 atoms): from 10 s (48 k-points, 7 steps) to 13 s (72 k-points, 9 steps) on 4 vCPUs (AMD EPYC), summing to 33 s.", "r²SCAN+rVV10 relaxation (12 atoms, 400 k-points, 2 steps): 6 s on 16 vCPUs (AMD EPYC).", "r²SCAN+rVV10 single point with band energies (12 atoms, 96 k-points, bands at 106 k-points): 6 s on 16 vCPUs (AMD EPYC).", "r²SCAN+rVV10 single point with band energies, 2 runs (12 atoms, 96 k-points): 6 s (bands at 6 k-points) and 8 s (bands at 20 k-points) on 4 vCPUs (AMD EPYC).", "Together these used 7.4 vCPU-minutes."]}}